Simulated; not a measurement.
{"material": "amorphous Si₅₆Mg₃₂Al₁₂ oxide", "nominal_atomic_percent": {"Al": 4.58, "Mg": 12.21, "O": 61.83, "Si": 21.37}, "how_its_cells_were_made": "The learned potential PET-MAD-S 1.6 cooled 6 melts of about 98 atoms (starting temperature 3600 to 4300 K) at 79 to 95 K/ps, with its pressure corrected to DFT's, to 45% of their starting temperature, and then to 300 K in a few ps. VASP, in r²SCAN+rVV10 without spin, then relaxed each glass's atoms and volume at 0 K. Springs kept the hot anions from pairing. So fast a quench leaves more disorder than a real glass has, and the composition may really crystallise or unmix.", "cell": "Number 1 of 6. One cell's values scatter about the glass's.", "atoms_in_the_cell": {"Al": 4, "Mg": 12, "O": 60, "Si": 21}, "structure": {"method": "A learned potential's quench, last relaxed in r²SCAN+rVV10 by our DFT code.", "cubic_cell_side_angstrom": 10.549, "positions_angstrom": {"Al": [[2.65, 0.52, 7.79], [5.22, 9.01, 9.27], [8.05, 2.25, 6.8], [4.41, 7.84, 6.28]], "Mg": [[5.08, 2.16, 5.5], [2.88, 3.23, 2.45], [3.69, 3.09, 10.09], [2.71, 5.02, 5.36], [6.56, 9.23, 4.05], [9.01, 8.1, 9.67], [0.73, 1.15, 1.59], [0.75, 2.14, 5.39], [6.12, 3.83, 8.83], [7.28, 9.17, 6.95], [6.62, 10.37, 1.22], [8.85, 4.92, 8.84]], "O": [[4.27, 6.41, 5.25], [10.43, 5.05, 2.72], [3.57, 9.99, 9.13], [5.47, 5.2, 3.16], [1.79, 2.88, 0.59], [5.88, 8.53, 5.77], [6.91, 5.56, 8.61], [0.59, 4.04, 8.9], [2.41, 4.85, 3.38], [10.31, 10.04, 1.6], [9.67, 8.42, 3.6], [6.17, 10.24, 8.31], [9.58, 9.98, 9.68], [0.71, 8.18, 9.95], [10.32, 1.81, 10.0], [8.01, 9.86, 5.32], [1.08, 4.0, 6.17], [4.42, 7.36, 8.09], [4.22, 3.91, 1.21], [1.29, 9.6, 4.28], [7.93, 1.18, 0.34], [3.41, 0.61, 1.62], [8.87, 3.85, 4.26], [2.42, 5.68, 7.42], [1.24, 6.91, 4.14], [2.29, 2.09, 8.73], [4.28, 1.08, 7.14], [1.11, 10.23, 8.12], [7.98, 3.5, 9.89], [5.21, 1.98, 9.6], [5.82, 0.23, 2.93], [2.7, 6.43, 9.88], [9.03, 6.23, 5.55], [1.7, 0.06, 0.07], [10.36, 5.99, 7.71], [8.6, 6.35, 10.29], [7.72, 9.11, 2.18], [3.03, 8.92, 6.28], [7.12, 1.76, 5.23], [0.62, 2.51, 3.36], [6.1, 5.72, 0.64], [9.49, 1.55, 5.78], [8.9, 0.6, 3.33], [2.1, 0.83, 5.98], [6.76, 5.13, 5.36], [8.48, 1.21, 8.15], [3.99, 2.09, 3.66], [1.36, 6.62, 1.5], [6.36, 2.42, 7.45], [5.05, 9.72, 0.36], [6.7, 3.33, 1.68], [4.28, 4.62, 8.9], [2.92, 8.56, 0.85], [0.15, 8.13, 6.09], [4.42, 3.97, 5.42], [3.75, 10.11, 4.13], [9.26, 2.96, 1.7], [8.65, 7.96, 7.71], [6.64, 7.98, 9.73], [8.58, 3.96, 6.88]], "Si": [[0.42, 8.26, 4.5], [6.99, 6.4, 9.98], [0.72, 9.8, 9.59], [1.12, 2.67, 9.68], [5.5, 1.22, 8.21], [1.26, 5.85, 2.9], [7.93, 2.84, 0.78], [1.93, 7.46, 0.29], [3.37, 10.06, 0.32], [9.63, 7.14, 6.76], [8.32, 4.78, 5.48], [3.58, 6.02, 8.59], [5.6, 4.57, 1.68], [5.27, 5.18, 4.77], [8.99, 0.96, 9.6], [9.94, 3.57, 3.05], [0.99, 4.85, 7.53], [4.28, 0.65, 3.03], [2.56, 10.01, 5.2], [8.39, 0.79, 4.85], [9.18, 9.65, 2.62]]}}, "density": {"method": "The volume that VASP's r²SCAN+rVV10 gave after the learned potential's quench.", "known_error": "It was 4% from the measured density (root mean square) in 45 oxide glasses and dense films.", "g_per_cm3": 2.76}, "thermal_conductivity": {"method": "Calculated by the harmonic theory of Allen and Feldman, in r²SCAN+rVV10 without spin, by our plane-wave PAW DFT code. That relaxed the cell's atoms again at its volume, to 0.003 eV/Å, and found its force constants by perturbation theory, at 500 eV and Γ. They were interpolated to 4×4×4 wavevectors, with the long-ranged forces of the Born charges. A mode's diffusivity sums its couplings to the others by the heat flux, and we gave that sum's delta function a Gaussian's standard deviation of 1.5 meV, which is four spacings of the lower half of the modes. The modes have Bose–Einstein statistics, and the structure is frozen at every temperature. Anharmonicity, the long free paths of sound waves, any electrons' heat and a film's interfaces are left out.", "known_error": "It usually reads low, and it failed its check on films. For about 55 bulk oxide glasses at room temperature, it gave a median 0.8 of the measured value, and 0.65 to 1.1 for eight in ten. About a quarter of those were measured as diffusivities, which we multiplied by our own heat capacities. For 19 oxide and nitride films the median was 0.8 too, but that range was 0.5 to 1.6, and it predicted the changes between one laboratory's films no better than assuming none. In–Zn and In–Ga–Zn oxides read 0.45 to 0.75, and no oxide of Hf or Zr could be checked. Other temperatures are nearly unchecked, and the cold values can be much lower still, as Si₃N₄'s was at 100 K.", "at_300_k_w_per_m_k": 1.07, "along_x_y_and_z_at_300_k_w_per_m_k": [1.08, 1.07, 1.07], "by_temperature_w_per_m_k": {"100 K": 0.496, "150 K": 0.722, "200 K": 0.88, "250 K": 0.992, "300 K": 1.07, "400 K": 1.18, "500 K": 1.24, "600 K": 1.28}}, "dielectric_response": {"method": "Perturbation theory in r²SCAN+rVV10 by our DFT code, on a shifted 2×2×2 mesh, with the ions' part from the harmonic modes at Γ. One soft mode can dominate that part in a cell.", "known_error": "These weren't themselves checked against measurements. In 356 oxide cells both constants were a median 2% above those of a method in VASP, whose static constant erred by about 25% against measured oxides. That one was 1.6 to 1.8 times too high for five of nine films with much La or Zr, and only 0.4 to 0.6 of the four highest measured constants, those of Nb₂O₅, SrTa₂O₆, LaLuO₃ and a bismuth borate.", "electronic_dielectric_constant": 2.53, "static_dielectric_constant": 6.88, "mean_born_charges_e": {"Al": 2.77, "Mg": 2.05, "O": -1.7, "Si": 3.17}}, "run_times": ["r²SCAN+rVV10 relaxation, perturbation theory with a field and Allen–Feldman sums in our DFT code (97 atoms): 357 s on 16 vCPUs (AMD EPYC)."]}